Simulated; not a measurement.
{"reaction": "[Sc(H₂O)₇]³⁺ + H₂PO₄⁻ ⇌ [Sc(H₂PO₄)(H₂O)₅]²⁺ + 2 H₂O", "what": "Binding of H₂PO₄⁻, to give Sc(III) with 1 × phosphate, at a net charge of +2", "ligand": {"name": "phosphate", "as_a_neutral_molecule": "H₃PO₄", "SMILES_without_its_movable_protons,_and_with_its_donors_numbered": "[O-:1]P([O-:2])([O-:3])=[O:4]"}, "about": "An equilibrium in water at 25 °C and infinite dilution, of the sort that decides what wet etches, cleans and polishes dissolve and keep in solution. A complex here has one central atom, and is given in its lowest form found, with whatever number of bound waters that has. Ions and ligands are crossed to fill series, so many of these species would really precipitate, polymerise or react further, or form too slowly to be seen, and none of that is considered.", "series": ["Binding of H₂PO₄⁻, to give M(III) with 1 × phosphate, at a net charge of +2", "Binding of L, with a charge of −1, to give Sc(III) with 1 × L, at a net charge of +2", "Binding of H₂PO₄⁻, to give Sc(III) with n × phosphate, at a net charge of +3 − n"], "method": {"solvent": "There are two models of the water, both inside a continuum. The fuller one gives each solute 12 explicit outer waters, beyond any that are bound to its centre. The other has no outer waters. The continuum has no hydrogen bonds, and hydrates small or highly charged ions too weakly, so without outer waters a reaction that neutralises charge is often too favourable by many powers of ten.", "structures": "The learned potential OrbMol-v2, with a cheap continuum and corrections from DFT, searched the number of bound waters, the donors, the protons' places, the shape and the conformation. The lowest forms were then relaxed in B3LYP-D4 by PySCF, in C-PCM water with SMD's radii, with def2-SVP on H to F, def2-TZVP on heavier atoms (less the main groups' f functions), and diffuse functions on N, chalcogens and halogens. They were ranked by their free energy in ωB97M-V, the main method, less 8 kJ/mol for each bound water, which is our estimate of its gain from outer waters. The lowest was given outer waters, as were any close second and any likely form with one or two more bound waters, which may last only among outer ones. The lowest of those was then taken, by that method and the potential's vibrations, or by DFT's own where those were in doubt. It's used in every method. The model with no outer waters uses the form from which that cluster was begun, which needn't be its own lowest. Except under its clusters, a species is described below as it is with no outer waters.", "outer_waters": "The learned potential searched about 250 arrangements of the outer waters on that form, and B3LYP-D4 relaxed the whole of the likeliest cluster in which the solute keeps its protons and ligands. Its vibrations are from one-sided differences of DFT's forces, less the potential's estimate of their anharmonic error. A solute X has the chemical potential of X(H₂O)₁₂, less that of (H₂O)₁₂ at a twelfth of the liquid's concentration. One minimum so stands for the liquid's many arrangements. Bound waters may come off as it relaxes, which leaves more than 12 outer ones, and those further ones are subtracted at water's own chemical potential. The solute's conformation isn't searched again among the waters, so it may keep an inner hydrogen bond that they would really open. A free ligand, or an ion with only water's ligands, usually has the mean of two or three independent searches. Any CCSD(T) value with outer waters is ωB97M-V's, plus what CCSD(T) changes in the reaction without them, in which each proton is for this counted as H₃O⁺ less H₂O. There is none if a species has another form among the waters.", "free_energies": "All methods share the terms for nuclear motion: a rigid rotor with B3LYP-D4's unscaled harmonic vibrations, from differences of its forces, with Grimme's free-rotor entropy for modes under about 100 cm⁻¹. Small imaginary wavenumbers, which waters' nearly free turns often give, count as real. The terms include the spin's multiplicity and the symmetry number, which for a complex and its clusters is that of its donors on the nearest ideal polyhedron, halved if it's chiral and its ligand isn't. A linear complex has the whole molecule's, if that is larger. Other forms, conformers and orbital degeneracy aren't counted. Solutes are at 1 mol/L, and water is the pure liquid.", "energies": "Final energies are single points by PySCF, in the def2-TZVPD basis with density fitting, in SMD's continuum of water at 25 °C, with SMD18's radii for Br and I and at least 2 Å for each metal. Elements past Kr have def2's scalar-relativistic core potentials, and there is no other relativity, no spin–orbit coupling and no counterpoise correction. The second continuum is C-PCM, with 1.2 times the van der Waals radii (1.32 Å for H, and at least 2.4 Å for metals) and no surface tensions. The values in a vacuum are on the same structures. There most ions with two or more negative charges don't bind their last electrons, which only the basis holds in. CCSD(T) is a composite estimate of its basis limit in a vacuum, with ωB97M-V's solvation energy added: Hartree–Fock in quadruple zeta, MP2's correlation extrapolated from triple and quadruple zeta (both by PySCF), and Psi4's DLPNO-CCSD(T) less its local MP2 in triple zeta, with its normal cut-offs, but for a tight one on pairs and looser ones on triples. The bases are jun-cc-pV(n+d)Z for H, B to F and Al to Cl, cc-pwCVnZ for the d block, and aug-cc-pwCVnZ less its highest diffuse shell for the heavier p block, with core potentials from Cu on. The d block's outer cores and the heavier p block's d shells are correlated, and other cores are frozen. On 14 small reactions of ours, the local approximation was 0.014 eV (0.6% of their mean size) from canonical CCSD(T) on average, and at most 0.04 eV (3%), and bound every complex a little too weakly.", "water": "With outer waters, a water molecule's chemical potential is the step from (H₂O)₁₂ to (H₂O)₁₃, by the means of about 16 searches of each. Without them, it's that of one molecule in the continuum, at 55.34 mol/L.", "properties": "Charges, spins and Wiberg's bond orders are of ωB97M-V's orbitals in SMD, in intrinsic atomic orbitals that are built on the free atoms' Hartree–Fock orbitals. The frontier levels are that calculation's too, where the lowest empty one is often a diffuse state, and the dipole is about the centre of mass.", "tests": "Of 464 species that were searched again with twice the starts, 13 came out over 14 kJ/mol lower with outer waters, which is 2.5 powers of ten in a constant, and 13 as much higher. The largest fall was 25 kJ/mol. Of 925 searches of outer waters on ions that had several, 1 ended over 25 kJ/mol above their middle one, or the lower of two. Such a stray is left out, but wouldn't be noticed in a complex with a ligand, which nearly always has only one. In 189 reactions with no outer waters, ωB97M-V/def2-QZVPPD was 2.9 kJ/mol from the main method on average (4.2% of their free energies' mean size). In 189 reactions with no outer waters, ωB97M-V by Psi4 was 0.9 kJ/mol from the main method on average (1.3% of their free energies' mean size).", "runs": "The runs below include those on rival forms, whose warnings needn't apply to the forms that are used."}, "results": [{"model": "with 12 outer waters", "equation": "[Sc(H₂O)₇]³⁺ + H₂PO₄⁻ ⇌ [Sc(H₂PO₄)(H₂O)₅]²⁺ + 2 H₂O", "known_error": "Against 553 binding constants that were measured, or follow from measured constants, ωB97M-V's values with 12 outer waters were 2.5 powers of ten off on average (50% of their mean size), with a mean error of +1.8. The other methods' average misses were: PBE0-D3(BJ) 3.3, r²SCAN-D4 2.9, CCSD(T) 2.5 (on 131). Between like-charged cases that differ only in the ion or the ligand, the 2741 changes were off by 67% of their measured mean size, and 92% of the 1754 of a power of ten or more had the right sign. Within one oxidation state, the 2708 changes were off by 67% of their measured mean size, and 92% of the 1736 of a power of ten or more had the right sign. The check of ωB97M-V, whose marks were 2 powers of ten, 50% and 85%, was missed. For the 270 with a ligand that we class, like this one, as binding by one donor, the mean error was +0.3, with a standard deviation of 1.9. For the 51 with this case's charges, the mean error was +0.3, with a standard deviation of 2.1. For the 7 with this ion, the mean error was +0.7, with a standard deviation of 2.4. For the 30 with this ligand, the mean error was −0.5, with a standard deviation of 2.0.", "scatter": "Independent searches of one solute's outer waters scatter by about 6 kJ/mol, which here is a standard deviation of about 1.4 in the value.", "log₁₀ K of binding": {"ωB97M-V": 3.8, "PBE0-D3(BJ)": 6.5, "r²SCAN-D4": 3.7, "CCSD(T)": 4.5}, "agreement": "The 4 methods agree in sign, and span 2.8, or 74% of ωB97M-V's value. They share the structures and the model of the water, whose errors aren't in that spread."}, {"model": "with no outer waters", "equation": "[Sc(H₂O)₇]³⁺ + H₂PO₄⁻ ⇌ [Sc(H₂PO₄)(H₂O)₅]²⁺ + 2 H₂O", "known_error": "Against 553 binding constants that were measured, or follow from measured constants, ωB97M-V's values with no outer waters were 9.3 powers of ten off on average (185% of their mean size), with a mean error of +9.3. The other methods' average misses were: PBE0-D3(BJ) 10.0, r²SCAN-D4 10.1, LC-ωPBE-D3(BJ) 10.4, CCSD(T) 9.1 (on 188). Between like-charged cases that differ only in the ion or the ligand, the 2741 changes were off by 121% of their measured mean size, and 93% of the 1754 of a power of ten or more had the right sign. Within one oxidation state, the 2708 changes were off by 120% of their measured mean size, and 93% of the 1736 of a power of ten or more had the right sign. The check of ωB97M-V, whose marks were 2 powers of ten, 50% and 85%, was missed. For the 270 with a ligand that we class, like this one, as binding by one donor, the mean error was +6.9, with a standard deviation of 5.1. For the 51 with this case's charges, the mean error was +10.5, with a standard deviation of 5.4. For the 7 with this ion, the mean error was +13.3, with a standard deviation of 3.9. For the 30 with this ligand, the mean error was +6.5, with a standard deviation of 3.8.", "log₁₀ K of binding": {"ωB97M-V": 11.3, "PBE0-D3(BJ)": 12.9, "r²SCAN-D4": 11.3, "LC-ωPBE-D3(BJ)": 12.9, "CCSD(T)": 12.0}, "agreement": "The 5 methods agree in sign, and span 1.6, or 14% of ωB97M-V's value. They share the structures and the model of the water, whose errors aren't in that spread.", "in_another_continuum": {"ωB97M-V in C-PCM": 18.2}}], "free_energy's_parts_kJ_per_mol": {"ωB97M-V energy in a vacuum": -1230.1, "ωB97M-V SMD solvation": 1193.5, "B3LYP-D4 nuclear motion, with spin and symmetry": -28.1, "total with no outer waters": -64.6, "ωB97M-V change to the model with outer waters": 43.0, "total with 12 outer waters": -21.6}, "species": [{"species": "[Sc(H₂O)₇]³⁺", "spin": "singlet", "coordination_number": 7, "shape": "capped octahedral", "bonds_to_the_centre": [{"donor": "H₂O", "B3LYP-D4_lengths_Å": [2.16, 2.173, 2.178, 2.189, 2.195, 2.199, 2.212], "ωB97M-V_bond_orders": [0.38, 0.36, 0.37, 0.35, 0.35, 0.35, 0.33]}], "ωB97M-V_charges_e": {"Sc": 1.55, "H₂O, on average": 0.21}, "most_positive_proton": {"on": "O", "ωB97M-V_charge_e": 0.447, "B3LYP-D4_bond_length_Å": 0.972}, "ωB97M-V_levels_eV": {"highest filled": -12.753, "lowest empty": 0.235}, "ωB97M-V_dipole_D": 4.63, "ωB97M-V_SMD_solvation_energy_kJ_per_mol": -1905.3, "CCSD_T1_diagnostic": 0.0109, "B3LYP-D4_zero_point_energy_kJ_per_mol": 456.4, "symmetry_number": 3, "searched": {"relaxations by the learned potential": 264, "constitutions ranked by DFT": 11, "forms that DFT began to relax": 6}, "other_forms": [{"form": "[Sc(H₂O)₈]³⁺", "spin": "singlet", "shape": "square antiprismatic", "donors": {"H₂O": 8}, "free_energy_above_it_with_no_outer_waters_kJ_per_mol": {"ωB97M-V": 6.5, "PBE0-D3(BJ)": 12.3, "r²SCAN-D4": 4.6, "LC-ωPBE-D3(BJ)": 13.4}}, {"form": "[Sc(H₂O)₆]³⁺", "spin": "singlet", "shape": "octahedral", "donors": {"H₂O": 6}, "free_energy_above_it_with_no_outer_waters_kJ_per_mol": {"ωB97M-V": -2.6, "PBE0-D3(BJ)": -6.2, "r²SCAN-D4": 3.5, "LC-ωPBE-D3(BJ)": -10.1}}], "forms_compared_with_outer_waters": {"about": "Each is from its own search, and as DFT left it. Their free energies are by ωB97M-V and the learned potential's vibrations, and are unsure by about 10 kJ/mol. ", "forms": [{"form": "[Sc(H₂O)₇]³⁺", "spin": "singlet", "shape": "capped trigonal prismatic", "donors": {"H₂O": 7}, "free_energy_kJ_per_mol": 0}, {"form": "[Sc(H₂O)₈]³⁺", "spin": "singlet", "shape": "square antiprismatic", "donors": {"H₂O": 8}, "free_energy_kJ_per_mol": 9}]}, "its_clusters_with_outer_waters": [{"hydrogen_bonds_given_to_the_outer_waters": 12, "hydrogen_bonds_taken_from_them": 1, "ωB97M-V_charge_on_them_e": 0.93, "B3LYP-D4_bonds_to_the_centre_Å": {"H₂O": [2.141, 2.158, 2.164, 2.188, 2.199, 2.228, 2.256]}, "ωB97M-V_chemical_potential_less_that_with_no_outer_waters_kJ_per_mol": -60.4}, {"hydrogen_bonds_given_to_the_outer_waters": 13, "hydrogen_bonds_taken_from_them": 3, "ωB97M-V_charge_on_them_e": 0.87, "B3LYP-D4_bonds_to_the_centre_Å": {"H₂O": [2.143, 2.181, 2.2, 2.211, 2.22, 2.227, 2.238]}, "ωB97M-V_chemical_potential_less_that_with_no_outer_waters_kJ_per_mol": -45.9}]}, {"species": "H₂PO₄⁻", "spin": "singlet", "the_ligands'_movable_protons_are_on": {"phosphoryl O": 2}, "most_positive_proton": {"on": "O", "ωB97M-V_charge_e": 0.425, "B3LYP-D4_bond_length_Å": 0.972}, "ωB97M-V_most_negative_donor's_charge_e": -1.15, "ωB97M-V_levels_eV": {"highest filled": -10.237, "lowest empty": 0.925}, "ωB97M-V_dipole_D": 7.3, "ωB97M-V_SMD_solvation_energy_kJ_per_mol": -314.3, "CCSD_T1_diagnostic": 0.0139, "B3LYP-D4_zero_point_energy_kJ_per_mol": 95.9, "symmetry_number": 1, "searched": {"relaxations by the learned potential": 176, "constitutions ranked by DFT": 1, "forms that DFT began to relax": 2}, "its_clusters_with_outer_waters": [{"hydrogen_bonds_given_to_the_outer_waters": 2, "hydrogen_bonds_taken_from_them": 7, "ωB97M-V_charge_on_them_e": -0.21, "ωB97M-V_chemical_potential_less_that_with_no_outer_waters_kJ_per_mol": -25.5}, {"hydrogen_bonds_given_to_the_outer_waters": 2, "hydrogen_bonds_taken_from_them": 8, "ωB97M-V_charge_on_them_e": -0.24, "ωB97M-V_chemical_potential_less_that_with_no_outer_waters_kJ_per_mol": -30.9}, {"hydrogen_bonds_given_to_the_outer_waters": 2, "hydrogen_bonds_taken_from_them": 6, "ωB97M-V_charge_on_them_e": -0.21, "ωB97M-V_chemical_potential_less_that_with_no_outer_waters_kJ_per_mol": -27.9}]}, {"species": "[Sc(H₂PO₄)(H₂O)₅]²⁺", "spin": "singlet", "coordination_number": 6, "shape": "octahedral", "opposite_each_other": ["H₂O and H₂O", "H₂O and H₂O", "H₂O and phosphoryl O of H₂PO₄"], "bonds_to_the_centre": [{"donor": "phosphoryl O of H₂PO₄", "B3LYP-D4_lengths_Å": [2.003], "ωB97M-V_bond_orders": [0.61]}, {"donor": "H₂O", "B3LYP-D4_lengths_Å": [2.141, 2.145, 2.146, 2.15, 2.158], "ωB97M-V_bond_orders": [0.39, 0.38, 0.38, 0.38, 0.36]}], "ωB97M-V_charges_e": {"Sc": 1.51, "H₂PO₄": -0.53, "H₂O, on average": 0.2}, "the_ligands'_movable_protons_are_on": {"phosphoryl O": 2}, "most_positive_proton": {"on": "O", "ωB97M-V_charge_e": 0.451, "B3LYP-D4_bond_length_Å": 0.972}, "ωB97M-V_levels_eV": {"highest filled": -11.307, "lowest empty": 0.321}, "ωB97M-V_dipole_D": 21.85, "ωB97M-V_SMD_solvation_energy_kJ_per_mol": -964.6, "CCSD_T1_diagnostic": 0.0128, "B3LYP-D4_zero_point_energy_kJ_per_mol": 416.3, "symmetry_number": 4, "searched": {"relaxations by the learned potential": 220, "constitutions ranked by DFT": 27, "forms that DFT began to relax": 9}, "other_forms": [{"form": "[Sc(H₂PO₄)(H₂O)₆]²⁺", "spin": "singlet", "shape": "capped trigonal prismatic", "donors": {"phosphoryl O of H₂PO₄": 1, "H₂O": 6}, "the_ligands'_movable_protons_are_on": {"phosphoryl O": 2}, "free_energy_above_it_with_no_outer_waters_kJ_per_mol": {"ωB97M-V": 9.0, "PBE0-D3(BJ)": 14.4, "r²SCAN-D4": 5.2, "LC-ωPBE-D3(BJ)": 17.1}}, {"form": "[Sc(H₂PO₄)(H₂O)₇]²⁺", "spin": "singlet", "shape": "dodecahedral", "donors": {"phosphoryl O of H₂PO₄": 1, "H₂O": 7}, "the_ligands'_movable_protons_are_on": {"phosphoryl O": 2}, "free_energy_above_it_with_no_outer_waters_kJ_per_mol": {"ωB97M-V": 20.4, "PBE0-D3(BJ)": 31.7, "r²SCAN-D4": 15.4, "LC-ωPBE-D3(BJ)": 34.6}}], "B3LYP-D4_harmonic_wavenumbers_cm⁻¹": "17 34 42 54 76 88 97 103 108 122 138 139 148 153 156 162 170 178 206 214 227 262 268 298 342 363 370 399 408 409 418 473 479 486 502 507 512 546 598 815 864 892 987 1007 1059 1181 1560 1561 1564 1566 1581 3189 3735 3737 3738 3739 3742 3743 3790 3816 3818 3820 3820", "B3LYP-D4_atoms_Å": "Sc 0.000 0.000 0.000; O 2.558 -2.289 -2.438; P 1.739 -0.945 -2.661; O 0.640 -1.022 -1.600; O 2.572 0.289 -2.619; O 1.086 -1.042 -4.106; O -1.587 -1.402 0.342; O 1.409 1.512 -0.560; O -1.491 1.223 -0.941; O 1.410 -1.052 1.236; O -0.431 1.043 1.839; H -1.634 -2.284 -0.065; H -0.973 1.848 1.886; H 1.910 -1.811 0.892; H -1.357 2.166 -1.134; H 1.952 1.982 0.093; H -2.446 1.082 -0.831; H 3.322 -2.412 -3.028; H 1.998 1.234 -1.318; H 1.313 -1.181 2.194; H 0.113 1.014 2.644; H -2.168 -1.408 1.121; H 0.533 -1.828 -4.264", "forms_compared_with_outer_waters": {"about": "Each is from its own search, and as DFT left it. Their free energies are by ωB97M-V and the learned potential's vibrations, and are unsure by about 10 kJ/mol. ", "forms": [{"form": "[Sc(H₂PO₄)(H₂O)₅]²⁺", "spin": "singlet", "shape": "octahedral", "donors": {"phosphoryl O of H₂PO₄": 1, "H₂O": 5}, "the_ligands'_movable_protons_are_on": {"phosphoryl O": 2}, "free_energy_kJ_per_mol": 0}, {"form": "[Sc(H₂PO₄)(H₂O)₇]²⁺", "spin": "singlet", "shape": "square antiprismatic", "donors": {"phosphoryl O of H₂PO₄": 1, "H₂O": 7}, "the_ligands'_movable_protons_are_on": {"phosphoryl O": 2}, "free_energy_kJ_per_mol": 2}, {"form": "[Sc(H₂PO₄)(H₂O)₆]²⁺", "spin": "singlet", "shape": "capped trigonal prismatic", "donors": {"phosphoryl O of H₂PO₄": 1, "H₂O": 6}, "the_ligands'_movable_protons_are_on": {"phosphoryl O": 2}, "free_energy_kJ_per_mol": 21}, {"form": "[Sc(H₂PO₄)(H₂O)₇]²⁺", "spin": "singlet", "shape": "dodecahedral", "donors": {"phosphoryl O of H₂PO₄": 1, "H₂O": 7}, "the_ligands'_movable_protons_are_on": {"phosphoryl O": 2}, "free_energy_kJ_per_mol": 26}]}, "its_clusters_with_outer_waters": [{"hydrogen_bonds_given_to_the_outer_waters": 11, "hydrogen_bonds_taken_from_them": 4, "ωB97M-V_charge_on_them_e": 0.76, "B3LYP-D4_bonds_to_the_centre_Å": {"phosphoryl O of H₂PO₄": [2.009], "H₂O": [2.114, 2.142, 2.144, 2.145, 2.188]}, "ωB97M-V_chemical_potential_less_that_with_no_outer_waters_kJ_per_mol": -56.3}], "the_first_cluster's_B3LYP-D4_atoms_Å": "Sc 0.000 0.000 0.000; O 2.678 -2.512 -2.318; P 1.676 -1.320 -2.595; O 0.691 -1.232 -1.428; O 2.419 -0.022 -2.824; O 0.907 -1.807 -3.868; O -1.642 -1.094 0.840; O 1.413 1.384 -0.746; O -1.512 0.760 -1.317; O 1.316 -1.031 1.340; O -0.203 1.479 1.599; H -1.532 -1.550 1.721; H -1.054 1.996 1.658; H 2.198 -1.347 1.008; H -1.342 1.610 -1.846; H 1.606 2.293 -0.418; H -2.415 0.817 -0.920; H 3.094 -2.431 -1.411; H 1.933 1.142 -1.545; H 1.387 -0.714 2.269; H 0.037 1.138 2.495; H -2.496 -0.602 0.847; H -0.049 -1.417 -3.911; O -2.404 2.981 1.382; H -2.722 3.514 2.127; H -2.015 3.620 0.733; O -3.620 0.748 0.371; H -3.371 1.605 0.792; H -4.581 0.762 0.247; O -1.045 2.914 -2.676; H -0.173 2.768 -3.105; H -0.921 3.585 -1.967; O -0.999 4.517 -0.422; H -1.139 5.474 -0.479; H -0.103 4.397 -0.027; O 4.661 0.221 -1.169; H 3.928 0.208 -1.827; H 4.585 1.080 -0.727; O 3.587 -1.883 0.134; H 4.229 -2.430 0.613; H 4.087 -1.088 -0.197; O 1.201 2.092 -4.118; H 1.888 2.664 -4.491; H 1.675 1.324 -3.717; O -1.268 -2.381 3.145; H -1.673 -1.953 3.916; H -0.315 -2.375 3.333; O -0.896 1.203 -5.667; H -0.121 1.583 -5.187; H -1.538 1.926 -5.723; O 1.355 3.646 0.671; H 0.937 3.023 1.303; H 2.057 4.105 1.157; O 0.867 0.194 3.750; H 1.518 0.657 4.300; H 0.312 -0.305 4.372; O -1.430 -0.758 -3.868; H -1.510 -0.327 -2.993; H -1.344 -0.013 -4.518"}], "run_times": ["a search by a learned potential (OrbMol-v2, with a cheap continuum), with single points by B3LYP-D4 in C-PCM water in PySCF, 3 runs (3 to 28 atoms): 18 to 490 s each on 8 vCPUs (AMD EPYC).", "relaxation of the likeliest forms by B3LYP-D4 in C-PCM water, in PySCF (28 atoms): 614 s on 8 vCPUs (AMD EPYC).", "a search by a learned potential (OrbMol-v2, with a cheap continuum), with single points and forces by B3LYP-D4 in C-PCM water in PySCF (28 atoms): 324 s on 8 vCPUs (AMD EPYC).", "relaxation of the likeliest forms by B3LYP-D4 in C-PCM water, in PySCF, 2 runs (3 to 7 atoms): 17 to 50 s each on 4 vCPUs (AMD EPYC).", "vibrations by B3LYP-D4 in C-PCM water, in PySCF, 2 runs (3 to 7 atoms): 5 to 67 s each on 4 vCPUs (AMD EPYC).", "def2-TZVPD single points in PySCF, in four functionals in SMD water, and in ωB97M-V also in C-PCM and a vacuum, 8 runs (3 to 25 atoms): 11 to 797 s each on 4 vCPUs (AMD EPYC, Intel Xeon).", "vibrations by B3LYP-D4 in C-PCM water, in PySCF, 6 runs (19 to 29 atoms): 213 to 1,554 s each on 16 vCPUs (AMD EPYC).", "a search of outer waters by a learned potential (OrbMol-v2, with a cheap continuum), 11 runs (43 to 65 atoms): 651 to 1,406 s each on 32 vCPUs (AMD EPYC, Intel Xeon).", "relaxation with outer waters by B3LYP-D4 in C-PCM water, in PySCF, 8 runs (43 to 61 atoms): 320 to 1,259 s each on 16 vCPUs (AMD EPYC, Intel Xeon).", "def2-TZVPD single points in PySCF, in three functionals in SMD water, 8 runs (58 to 65 atoms): 650 to 1,296 s each on 32 vCPUs (AMD EPYC, Intel Xeon).", "vibrations with outer waters by B3LYP-D4 in C-PCM water, in PySCF, 10 runs (43 to 59 atoms): 1,238 to 2,976 s each on 32 vCPUs (AMD EPYC, Intel Xeon).", "def2-TZVPD single points in PySCF, in three functionals in SMD water, 3 runs (43 atoms): 411 to 801 s each on 16 vCPUs (AMD EPYC).", "a search by a learned potential (OrbMol-v2, with a cheap continuum), with single points and forces by B3LYP-D4 in C-PCM water in PySCF (29 atoms): 876 s on 16 vCPUs (AMD EPYC).", "relaxation of the likeliest forms by B3LYP-D4 in C-PCM water, in PySCF (29 atoms): 960 s on 16 vCPUs (Intel Xeon).", "def2-TZVPD single points in PySCF, in four functionals in SMD water, and in ωB97M-V also in C-PCM and a vacuum, 3 runs (26 to 29 atoms): 543 to 730 s each on 8 vCPUs (AMD EPYC, Intel Xeon).", "a search for forms with more bound waters by a learned potential (OrbMol-v2, with a cheap continuum), with single points by B3LYP-D4 in C-PCM water in PySCF (29 atoms): 81 s on 8 vCPUs (AMD EPYC).", "relaxation with outer waters by B3LYP-D4 in C-PCM water, in PySCF, 3 runs (62 to 65 atoms): 809 to 1,250 s each on 32 vCPUs (AMD EPYC, Intel Xeon)."]}